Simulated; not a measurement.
{"material": "amorphous Al₅₃B₄₇ oxide", "family": "silicate glasses and oxynitrides", "design": {"base": "Al", "second": "B", "second_percent": 47, "third": null, "third_percent": 0, "fourth": null, "fourth_percent": 0, "nitrogen": 0}, "nominal_atomic_percent": {"Al": 21.2, "B": 18.8, "O": 60.0}, "method": "One cell of this glass, which learned potentials quenched from the melt and DFT then relaxed. One cell's values scatter about the glass's. Springs kept the hot anions from pairing. So fast a quench leaves more disorder than a real glass has, and the composition may really crystallise or unmix. VASP then calculated the cells in r²SCAN+rVV10 at one k-point, without spin. A cell counts as relaxed if no force is over 0.15 eV/Å. A learned potential proposes how the ions follow a strain or a field, and directions in which it slides are pinned. That can leave one cell's modulus a fifth too high. The moduli are Voigt's averages, an upper bound. Neighbours are counted within 1.32 times the cation's usual distance to its three nearest anions, and their means are over the cations. The mean bond length averages each kind of bond's median. The formation energy is from the elements' crystals and molecules, whose runs had their own cutoff and k-meshes, with no correction. The electrons' responses are plain r²SCAN's. The spectrum is of independent electrons on a finer mesh, with the empty bands raised by HSE06's shift. Tauc's line is fitted where α is 30,000 to 200,000 per cm, and no gap is given where it ends well below the cells' lowest transitions. The index is at 633 nm, from ε∞ in a finite field, with that spectrum's dispersion.", "check_against_measurements": {"summary": "Against measurements on dense films and bulk glasses of oxides and oxynitrides, this method's mean error, and its root-mean-square error in a change, were: density 1% low and 5% (45 cases); Young's modulus 18% low and 21% (29 cases); index 1% high and 3% (34 cases); dielectric constant κ 3% low and 37% (76 cases); Tauc gap 13% low and 23% (31 cases, and 1 with no value). Over amorphous materials of all sorts, they were 1% high and 2% for 50 bond lengths, and 1% high and 13% for 53 coordination numbers. No formation energy or thermal conductivity was compared.", "properties": {"density": {"bar": "met", "least_change_taken_as_resolved": "12%"}, "Young's modulus": {"bar": "missed, with an error in a change of 21% (23% among films), against a bar of 11% and 64% for predicting no change", "least_change_taken_as_resolved": "26%"}, "refractive index": {"bar": "missed, with an error in a change of 4.1% among films, against a bar of 3.5% and 19% for predicting no change", "least_change_taken_as_resolved": "7%"}, "dielectric constant κ": {"bar": "missed, with an error in a change of 37% (45% among films), against a bar of 15% and 90% for predicting no change", "least_change_taken_as_resolved": "57%"}, "Tauc gap": {"bar": "missed, with an error in a change of 23%, against a bar of 9% and 39% for predicting no change", "least_change_taken_as_resolved": "26%"}, "mean bond length": {"bar": "missed, with an error in a change of 2.7% among films, against a bar of 2% and 22% for predicting no change", "least_change_taken_as_resolved": "4%"}, "mean coordination number": {"bar": "missed, with an error in a change of 13% (15% among films), against a bar of 10% and 69% for predicting no change", "least_change_taken_as_resolved": "17%"}}}, "atoms_in_the_cell": {"Al": 21, "B": 19, "O": 60}, "density_g_per_cm3": 2.645, "youngs_modulus_gpa": 92.694, "mean_coordination": 3.975, "mean_bond_length_angstrom": 1.666, "formation_energy_ev_per_atom": -2.871, "static_dielectric_constant": 6.427, "refractive_index": 1.596, "tauc_gap_ev": 6.785, "bulk_modulus_gpa": 64.927, "shear_modulus_gpa": 36.723, "electronic_dielectric_constant": 2.514, "hse06_gap_between_levels_at_gamma_ev": 5.596, "failures": [], "structure_from_the_learned_potential": {"cubic_cell_side_angstrom": 10.296, "positions_angstrom": {"Al": [[4.753, 3.473, 7.847], [7.566, 2.027, 9.388], [0.094, 2.666, 2.609], [2.21, 9.74, 4.54], [0.492, 1.545, 5.937], [3.688, 6.265, 1.227], [2.635, 5.651, 8.427], [2.165, 1.555, 8.37], [10.254, 3.294, 8.251], [8.783, 3.957, 0.764], [1.797, 3.87, 0.324], [5.66, 9.142, 0.369], [0.183, 5.604, 4.071], [7.224, 9.077, 2.617], [4.807, 3.625, 5.007], [0.956, 8.213, 6.208], [1.031, 10.183, 0.517], [8.998, 0.242, 4.192], [9.883, 10.262, 8.536], [3.27, 6.875, 4.157], [7.228, 1.916, 2.087]], "B": [[9.661, 7.775, 3.718], [2.08, 8.523, 2.08], [4.816, 0.605, 2.15], [2.61, 1.7, 1.669], [6.145, 7.259, 5.023], [3.422, 1.56, 5.79], [8.244, 10.199, 0.063], [5.043, 1.32, 9.067], [8.302, 6.515, 2.0], [6.557, 8.626, 7.887], [2.136, 4.31, 4.188], [0.335, 6.103, 7.841], [9.027, 4.234, 5.906], [7.078, 9.428, 5.701], [8.955, 7.73, 7.74], [4.605, 7.528, 9.207], [5.062, 4.75, 2.63], [5.867, 4.213, 0.19], [6.792, 5.114, 6.224]], "O": [[6.747, 8.543, 4.654], [3.434, 0.645, 1.943], [4.563, 2.255, 6.129], [9.332, 6.429, 7.638], [1.855, 8.697, 0.781], [7.841, 4.311, 6.609], [5.554, 4.522, 6.362], [1.964, 5.66, 4.557], [6.967, 6.394, 5.729], [7.296, 7.286, 2.408], [6.062, 2.059, 8.459], [8.105, 0.271, 8.885], [2.528, 8.151, 5.24], [0.967, 3.947, 3.559], [8.649, 2.966, 2.338], [10.098, 3.512, 6.432], [3.217, 4.274, 7.619], [6.232, 9.318, 6.793], [7.659, 0.498, 3.106], [2.225, 1.736, 6.55], [9.673, 9.861, 0.081], [8.123, 10.249, 5.684], [9.128, 8.945, 3.394], [8.361, 5.626, 1.031], [8.857, 3.26, 9.323], [9.609, 6.683, 2.816], [1.436, 0.117, 9.074], [9.105, 4.872, 4.747], [3.927, 5.49, 2.871], [4.583, 7.56, 0.315], [5.4, 9.591, 2.134], [5.386, 4.413, 9.271], [5.5, 1.723, 2.309], [3.401, 0.665, 4.792], [3.148, 3.541, 4.48], [10.172, 1.452, 7.599], [1.523, 9.329, 3.016], [1.39, 6.836, 7.368], [0.686, 5.016, 8.542], [9.899, 8.721, 7.543], [4.904, 6.998, 4.705], [3.85, 1.86, 8.681], [6.885, 3.332, 0.523], [10.155, 1.593, 4.22], [5.614, 8.46, 8.888], [5.182, 0.374, 9.978], [1.381, 2.826, 9.241], [0.807, 9.986, 5.64], [7.425, 9.169, 0.671], [3.855, 6.927, 8.35], [0.258, 3.86, 1.147], [7.686, 7.93, 8.101], [5.302, 4.96, 1.252], [2.933, 2.945, 1.324], [5.726, 4.067, 3.565], [7.91, 1.178, 0.627], [1.2, 1.346, 1.646], [10.268, 7.375, 4.879], [2.629, 5.439, 0.037], [2.865, 7.455, 2.464]]}}, "structure_relaxed_by_dft": {"cubic_cell_side_angstrom": 10.283, "positions_angstrom": {"Al": [[4.747, 3.462, 7.822], [7.556, 2.013, 9.38], [0.088, 2.675, 2.602], [2.199, 9.729, 4.521], [0.485, 1.555, 5.933], [3.691, 6.248, 1.233], [2.641, 5.643, 8.407], [2.16, 1.549, 8.357], [10.244, 3.282, 8.244], [8.764, 3.953, 0.762], [1.787, 3.875, 0.318], [5.651, 9.125, 0.384], [0.191, 5.595, 4.065], [7.203, 9.06, 2.651], [4.819, 3.615, 4.992], [0.957, 8.207, 6.203], [1.034, 10.158, 0.526], [8.994, 0.25, 4.187], [9.873, 10.246, 8.533], [3.273, 6.864, 4.162], [7.212, 1.918, 2.096]], "B": [[9.654, 7.765, 3.715], [2.066, 8.485, 2.068], [4.801, 0.605, 2.16], [2.599, 1.712, 1.667], [6.146, 7.265, 5.006], [3.417, 1.564, 5.773], [8.232, 10.172, 0.082], [5.039, 1.317, 9.065], [8.283, 6.501, 2.011], [6.541, 8.64, 7.876], [2.148, 4.294, 4.177], [0.334, 6.094, 7.829], [9.019, 4.221, 5.891], [7.065, 9.448, 5.695], [8.938, 7.721, 7.714], [4.605, 7.521, 9.197], [5.076, 4.743, 2.629], [5.86, 4.212, 0.178], [6.791, 5.119, 6.21]], "O": [[6.746, 8.557, 4.641], [3.421, 0.647, 1.925], [4.564, 2.252, 6.122], [9.316, 6.417, 7.613], [1.845, 8.654, 0.763], [7.835, 4.305, 6.599], [5.551, 4.524, 6.345], [1.972, 5.647, 4.553], [6.969, 6.401, 5.719], [7.281, 7.27, 2.446], [6.058, 2.053, 8.442], [8.087, 0.257, 8.877], [2.52, 8.146, 5.228], [0.976, 3.94, 3.543], [8.632, 2.965, 2.334], [10.092, 3.5, 6.421], [3.217, 4.269, 7.591], [6.207, 9.33, 6.779], [7.645, 0.5, 3.11], [2.22, 1.735, 6.541], [9.662, 9.847, 0.093], [8.12, 10.259, 5.683], [9.12, 8.938, 3.395], [8.323, 5.614, 1.036], [8.846, 3.247, 9.314], [9.607, 6.673, 2.805], [1.437, 0.117, 9.073], [9.096, 4.848, 4.723], [3.939, 5.478, 2.882], [4.584, 7.545, 0.324], [5.384, 9.574, 2.149], [5.379, 4.41, 9.243], [5.485, 1.725, 2.337], [3.385, 0.67, 4.769], [3.162, 3.522, 4.466], [10.168, 1.45, 7.601], [1.51, 9.305, 2.997], [1.396, 6.831, 7.366], [0.683, 5.004, 8.531], [9.889, 8.711, 7.533], [4.904, 7.017, 4.692], [3.843, 1.847, 8.671], [6.868, 3.32, 0.518], [10.146, 1.605, 4.212], [5.606, 8.467, 8.884], [5.189, 0.386, 9.996], [1.386, 2.82, 9.234], [0.796, 9.977, 5.622], [7.415, 9.141, 0.695], [3.856, 6.919, 8.336], [0.251, 3.869, 1.138], [7.665, 7.927, 8.059], [5.293, 4.96, 1.242], [2.921, 2.96, 1.332], [5.755, 4.062, 3.56], [7.891, 1.171, 0.637], [1.186, 1.352, 1.642], [10.252, 7.356, 4.883], [2.629, 5.433, 0.032], [2.85, 7.419, 2.46]]}}, "run_times": ["melt and quench on the learned potential PET-MAD-S 1.6 (with VASP's single points, to correct its pressure), 5 runs (100 atoms): 6,169 to 6,778 s each on 4 vCPUs (AMD EPYC).", "r²SCAN+rVV10 relaxation in VASP, 6 runs (100 atoms): 198 to 457 s each on 16 vCPUs (AMD EPYC, Intel Xeon).", "r²SCAN response to a field in VASP, 4 runs (100 atoms): 452 to 1,202 s each on 16 vCPUs (AMD EPYC, Intel Xeon).", "r²SCAN+rVV10 force constants in VASP, 4 runs (100 atoms): 492 to 519 s each on 16 vCPUs (AMD EPYC).", "r²SCAN+rVV10 elastic constants in VASP, 6 runs (100 atoms): 576 to 943 s each on 16 vCPUs (AMD EPYC, Intel Xeon).", "HSE06 levels in VASP, 4 runs (100 atoms): 79 to 107 s each on 16 vCPUs (AMD EPYC, Intel Xeon).", "r²SCAN optical spectrum in VASP, 4 runs (100 atoms): 227 to 477 s each on 16 vCPUs (AMD EPYC, Intel Xeon).", "melt and quench on the learned potential PET-MAD-S 1.6 (100 atoms): 5,126 s on 4 vCPUs (Intel Xeon)."]}